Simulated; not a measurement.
{"formula": "ZnCoSi2O6", "space_group": "Pbca", "property": "band gap", "method": {"name": "HSE06, without phonons or spin–orbit coupling", "program": "dft", "known_error": "In our tests on 44 magnetic insulators of 3d metals, HSE06 missed the measured gap, mostly an edge of absorption, by 0.7 eV on average, and was usually too wide."}, "notes": ["Excitations within a partly filled d shell can absorb light far below this gap.", "Coordinates of k are in the reciprocal axes of the conventional cell.", "The remaining notes are on the crystal's structure and ground state.", "r²SCAN+U can choose the wrong magnetic order, or give one to a crystal that really has none."], "caution": "The crystal's structure or ground state is in some doubt; see the notes after the results.", "values": {"band_gap_eV": 4.92, "gap_type": "indirect", "valence_top_at": "Γ", "conduction_bottom_at": "zone-boundary point k = (0.5, 0, 0)", "least_direct_gap_eV": 4.98, "least_direct_gap_at": "zone-boundary point k = (0.5, 0, 0)", "sizes_of_the_largest_moments_within_atomic_spheres_μB": {"Co": 2.58}}, "structure": {"cell": {"a": 5.198, "b": 18.302, "c": 8.938}, "sites": [["Zn", "8c", 0.1274, 0.1242, 0.1523], ["Co", "8c", 0.1367, 0.1232, 0.5126], ["Si", "8c", 0.0543, 0.7284, 0.6595], ["Si", "8c", 0.2043, 0.0269, 0.8357], ["O", "8c", 0.041, 0.6832, 0.1611], ["O", "8c", 0.0574, 0.691, 0.4976], ["O", "8c", 0.098, 0.5523, 0.698], ["O", "8c", 0.1722, 0.1971, 0.73], ["O", "8c", 0.1917, 0.5675, 0.9822], ["O", "8c", 0.2052, 0.5618, 0.3401]], "relaxed_in": "r²SCAN+U (U = 2.3 eV on Co)", "starting_structure": "a calculated one from the Materials Project"}, "ground_state": {"method": "r²SCAN+U", "program": "dft", "energy_above_hull_meV_per_atom": 25, "band_gap_eV": 3.73, "magnetic_order": "antiferromagnetic", "kind_of_order_is_decided_in_this_method": false}, "notes_on_the_results": {"notes": ["The remaining notes are on the crystal's structure and ground state.", "Started from a learned potential's guess instead, DFT relaxes the crystal into another form, with space group Pbca and 11.04 Å³ per atom, which is 10 meV per atom lower.", "Another structure of this formula, one from the Materials Project in space group C2/c, lies 13 meV per atom below the crystal.", "The magnetic order is undecided, since the lowest states are too close to rank with confidence."]}, "run_times": {"this_property": ["HSE06 single point with band energies (80 atoms, 6 k-points, bands at 6 k-points, spin-polarised): 4.1 min on 32 vCPUs (Intel Xeon)."]}}